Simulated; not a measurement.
{"formula": "SrPtZn2", "space_group": "R3m", "property": "orbital make-up of the electronic states", "method": {"name": "r²SCAN, with Löwdin's projections of the states", "program": "our DFT code", "known_error": "In our tests on 61 crystals, our DFT code and VASP agreed within 0.05 eV on a centre and 1 point on a share nine times in ten, but another choice of orbitals often changes a share by 10 to 60% of itself, and typically moves a centre by 0.1 eV, or by 0.3 for an early metal's d and 0.7 for a metal's p."}, "notes": ["Our DFT code projects the states on free atoms' orbitals, made orthogonal by Löwdin's method, and our own script averages over energy, so counts and shares are approximate.", "A shell's centre is the mean energy of the middle 80% of its filled states, over all its element's atoms, and its marks are the means around their 10% and 90% points. Its count includes its share of the bonds, so a formally empty shell has one too.", "In our tests against measurement (in arXiv:1505.05245 and arXiv:2007.11150), r²SCAN put the d states of Zn and Cd 1.6 to 3.2 eV too high.", "Energies are from the Fermi level, and states are counted down to −12 eV, or −17 for Zn 3d. A shell may have gaps between its marks, so its centre is a mean and needn't be a level. Weight in a distant band can pull a mark far out, and the centre too.", "Densities of states are of both spins, and are converged to about 5%, except beside narrow peaks and in dips. Those at the Fermi level are averaged over about 0.1 eV, so beside a steep edge they take in its tail.", "The empty d shell of Sr is projected on for the shares, and not for the counts.", "The d shell of Sr is wide enough to take in part of the neighbours' states, so its weight at the Fermi level can be too high.", "These states are calculated without spin–orbit coupling, which would split Pt 5d."], "caution": "Some of these results are doubtful; see the notes after them.", "values": {"filled_shells": {"Pt 5d": {"electrons_per_atom": 9.5, "centre_eV": -3.26, "lower_mark_eV": -5.1, "upper_mark_eV": -2.2}, "Zn 3d": {"electrons_per_atom": 10.0, "centre_eV": -7.47, "lower_mark_eV": -7.9, "upper_mark_eV": -7.0}}, "states_at_the_fermi_level_per_eV_per_atom": 0.47, "mean_states_per_eV_per_atom_in_ranges_from_the_fermi_level": {"−1.5 to 0 eV": 0.37, "−0.3 to 0 eV": 0.42, "0 to 0.3 eV": 0.46, "0 to 1.5 eV": 0.51}, "shares_at_the_fermi_level_percent": {"Sr 4d": 26, "Pt 5d": 10, "Zn 3d": 1, "the rest": 63}, "states_at_the_fermi_level_per_eV_per_atom_of_its_element": {"Sr 4d": 0.49, "Pt 5d": 0.19, "Zn 3d": 0.009}}, "structure": {"cell": {"a": 4.397, "c": 16.11}, "sites": [["Sr", "3a", 0, 0, 0], ["Pt", "3a", 0, 0, 0.1921], ["Zn", "3a", 0, 0, 0.5194], ["Zn", "3a", 0, 0, 0.811]], "relaxed_in": "r²SCAN", "starting_structure": "a calculated one from the Alexandria database"}, "ground_state": {"method": "r²SCAN", "program": "our DFT code", "energy_above_hull_meV_per_atom": 16, "magnetic_order": "none"}, "notes_on_the_results": {"notes": ["Within 1.5 eV of the Fermi level the density of states, per eV and atom and averaged over about 0.1 eV, is highest (0.72) at +1.20 eV. Within 1.5 eV of the Fermi level it is lowest (0.30) at −1.40 eV.", "The rest of the states lies in shells that aren't named, such as most elements' outer s, or in no orbital, as between the atoms. At the Fermi level it is so large that the named shells are a poor description. Most metals' empty p shells aren't projected on, so their neighbours' counts and shares take in part of that weight.", "The remaining notes are on the crystal's structure and ground state.", "The crystal lies 16 meV per atom above another structure of this formula, one built by analogy with a form of CaPtZn₂, in space group Pnma."]}, "run_times": {"this_property": ["Our DFT code, r²SCAN single point with density of states, 2 runs (4 atoms, 10×10×10 k-mesh, 18×18×18 k-mesh for the density of states): 33 to 36 s each on 16 vCPUs (Intel Xeon).", "Of these, the runs added for the analysis of the shells (methods run: r²SCAN) used 8.8 vCPU-minutes.", "Of these, the runs added for the analysis of the Fermi level (methods run: r²SCAN) used 9.6 vCPU-minutes.", "A calculation may also rest on runs that weren't added for it."]}}